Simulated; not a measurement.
{"formula": "TaNb6W3", "space_group": "P2_1/m", "property": "relaxed structure and formation energy", "method": {"name": "r²SCAN", "program": "dft", "known_error": "On alloys and other crystals with few anions or none in our tests, it missed measured formation enthalpies by 0.05 eV per atom and volumes by 1.5% on average. Its competing phases and elements may have used any of our builds. Put on one zero, their energies agreed within 0.13 meV per atom in nine of ten, but about one magnetic run in fifty ended in another state."}, "notes": ["A learned potential took the relaxation's first steps, and DFT finished it. No distortion of lower symmetry was looked for, except any that an order of spins or orbitals brings, so the crystal may be unstable against one.", "The values with spin–orbit coupling rest on a further run, with no atom moved. All the others leave it out.", "The hull is built from a list of measured and predicted phases of these elements, in the same method. Most of those were relaxed by a learned potential and then loosely by DFT, which in a few left the potential's cell as it was.", "In our tests the cohesive energies of 22 transition metals missed by 0.4 eV per atom on average, and a compound carries its elements' errors in proportion.", "The states at the Fermi level are averaged over about 0.1 eV.", "A label such as Nb1 counts that element's sites, in the structure's order.", "The formation energy is relative to bcc Ta, bcc Nb and bcc W.", "Our list of phases has no other structure of this formula, so none was compared."], "structure": {"cell": {"a": 7.976, "b": 4.59, "c": 9.787, "beta": 105.29}, "sites": [["Ta", "2e", 0.0484, 0.25, 0.4032], ["Nb", "2e", 0.1595, 0.25, 0.7053], ["Nb", "2e", 0.3541, 0.25, 0.2992], ["Nb", "2e", 0.5492, 0.25, 0.9013], ["Nb", "2e", 0.7413, 0.25, 0.4964], ["Nb", "2e", 0.8521, 0.25, 0.797], ["Nb", "2e", 0.9458, 0.25, 0.0975], ["W", "2e", 0.2506, 0.25, 0.0011], ["W", "2e", 0.4497, 0.25, 0.6003], ["W", "2e", 0.6497, 0.25, 0.1988]], "relaxed_in": "r²SCAN", "before_relaxation": {"source": "a calculated one from the Alexandria database", "space_group": "P2_1/m", "cell": {"a": 8.032, "b": 4.635, "c": 9.754, "beta": 105.41}, "sites": [["Ta", "2e", 0.0488, 0.25, 0.4027], ["Nb", "2e", 0.1583, 0.25, 0.7048], ["Nb", "2e", 0.3539, 0.25, 0.2992], ["Nb", "2e", 0.5491, 0.25, 0.9013], ["Nb", "2e", 0.7425, 0.25, 0.4969], ["Nb", "2e", 0.8517, 0.25, 0.7975], ["Nb", "2e", 0.9461, 0.25, 0.0976], ["W", "2e", 0.2508, 0.25, 0.0008], ["W", "2e", 0.4496, 0.25, 0.6001], ["W", "2e", 0.6496, 0.25, 0.1992]]}}, "values": {"formation_energy_eV_per_atom": -0.017, "energy_above_hull_meV_per_atom": 30, "cohesive_energy_eV_per_atom": 7.06, "band_gap_eV": 0.0, "states_at_fermi_level_per_eV_per_atom": 0.95, "unenhanced_sommerfeld_coefficient_mJ_per_K2_per_mol_of_atoms": 2.23, "density_g_per_cm3": 12.4, "volume_Å3_per_atom": 17.28, "magnetic_order": "none", "formation_energy_with_spin_orbit_eV_per_atom": -0.009, "band_gap_with_spin_orbit_eV": 0.0, "states_at_fermi_level_with_spin_orbit_per_eV_per_atom": 0.95, "dimensions_of_bonding": 3, "is_polar": false, "nearest_neighbours_Å": {"Nb–W": 2.77, "Nb–Nb": 2.82, "Ta–Nb": 2.83}, "neighbours": {"Ta": "10 Nb (8 at 2.83 to 2.89 and 2 at 3.25 Å), 2 Ta at 3.20 Å and 2 W at 3.27 and 3.28 Å", "Nb1 and Nb4": "4 W at 2.77 to 2.81 Å, 7 Nb (1 at 2.82 to 2.84 and 6 at 3.18 to 3.42 Å) and 3 Ta at 2.83 to 2.87 Å", "Nb2": "5 W (1 at 2.78, 3 at 2.81 and 1 at 2.84 Å), 8 Nb (2 at 2.84 and 6 at 3.18 to 3.33 Å) and 1 Ta at 2.88 Å", "Nb3": "7 W at 2.80 to 2.84 Å and 7 Nb at 2.86 to 3.24 Å", "Nb5": "8 Nb (1 at 2.82, 6 at 2.84 and 1 at 2.86 Å), 2 Ta at 3.25 Å and 4 W (2 at 3.27 and 2 at 3.28 Å)", "Nb6": "4 W (1 at 2.79, 2 at 2.80 and 1 at 2.83 Å), 9 Nb (3 at 2.84 and 6 at 3.24 to 3.33 Å) and 1 Ta at 2.89 Å", "W1": "11 Nb (8 at 2.79 to 2.83 and 3 at 3.27 to 3.28 Å) and 3 W (2 at 3.25 and 1 at 3.26 Å)", "W2": "9 Nb (8 at 2.77 to 2.84 and 1 at 3.28 Å), 4 W (2 at 3.25 and 2 at 3.26 Å) and 1 Ta at 3.27 Å", "W3": "8 Nb (3 at 2.78, 1 at 2.79 and 4 at 2.81 Å), 5 W (4 at 3.25 and 1 at 3.26 Å) and 1 Ta at 3.28 Å"}, "lowest_mixture_of_other_formulas": [{"formula": "Nb", "share_of_atoms": 0.5}, {"formula": "TaW2", "space_group": "I4/mmm", "share_of_atoms": 0.3, "formation_energy_eV_per_atom": -0.119, "structure_is_from": "OQMD"}, {"formula": "NbW", "space_group": "Fd-3m", "share_of_atoms": 0.2, "formation_energy_eV_per_atom": -0.058, "structure_is_from": "OQMD"}], "energy_above_that_mixture_meV_per_atom": 30}, "notes_on_the_results": {"notes": ["The relaxed crystal is itself among the listed phases, one from Alexandria.", "No lower state came from starting with parallel or opposed spins."]}, "run_times": {"relaxation_and_ground_state": ["The learned potential PET-MAD, first guess at the structure, which DFT may not use (20 atoms): 10 s on 4 vCPUs (AMD EPYC).", "r²SCAN single point (20 atoms, 32 k-points, spin-polarised): 32 s on 4 vCPUs (AMD EPYC).", "r²SCAN single point, 13 runs (20 atoms): from 10 s (96 k-points, light settings) to 53 s (96 k-points, spin-polarised, light settings) on 16 vCPUs, summing to 4.9 min.", "r²SCAN relaxation (20 atoms, 120 k-points, 5 steps): 18 s on 16 vCPUs (AMD EPYC).", "r²SCAN single point with band energies (20 atoms, 140 k-points, bands at 208 k-points): 37 s on 16 vCPUs (AMD EPYC).", "r²SCAN single point with density of states (20 atoms, 70 k-points, 560-point k-mesh for the density of states): 24 s on 16 vCPUs (AMD EPYC).", "r²SCAN+SOC single point with density of states (20 atoms, 70 k-points, 560-point k-mesh for the density of states): 1.7 min on 16 vCPUs (AMD EPYC).", "Together these used 2.2 vCPU-hours."]}}